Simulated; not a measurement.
{"formula": "TiV4Fe", "space_group": "C2/m", "property": "magnetic ground state among collinear orders", "method": {"name": "r²SCAN", "program": "dft", "known_error": "On metals of V to Ni other than oxides and halides in our tests, it told rightly whether a magnet has a net moment or is an antiferromagnet in 82 of 96, made strong magnets' net moments 14% too large on average, and gave moments to 13 of 22 that have no magnetic order. Its competing phases and elements may have used any of our builds. Put on one zero, their energies agreed within 0.13 meV per atom in nine of ten, but about one magnetic run in fifty ended in another state."}, "notes": ["The moments are spins alone, and a site's is that within a sphere whose radius is about 0.4 of its atom's shortest bond.", "A label such as V1 counts that element's sites, in the structure's order.", "r²SCAN puts the magnetic metals Cr, Fe and Co too low in energy beside many of their compounds, so one that has been made can seem unstable, most of all where that element is among its competing phases.", "Plain r²SCAN's moments in the antiferromagnetic metals that we tested were about right where the measured ones are large, but 1 to 2 μB too high where those are about 2 μB or less. Plain r²SCAN also gives moments, small or large, to many metals that have no magnetic order."], "caution": "Some of these results are doubtful; see the notes after them.", "structure": {"cell": {"a": 9.029, "b": 4.228, "c": 5.241, "beta": 125.16}, "sites": [["Ti", "2a", 0, 0, 0], ["V", "4i", 0.3209, 0, 0.6516], ["V", "4i", 0.3432, 0, 0.1725], ["Fe", "2c", 0, 0, 0.5]], "relaxed_in": "r²SCAN", "starting_structure": "a calculated one from the Alexandria database"}, "values": {"magnetic_order": "antiferromagnetic", "kind_of_order_is_decided_in_this_method": true, "net_moment_μB_per_formula_unit": 0.0, "site_moments_μB": {"Ti": [0.13, -0.13], "V1": [1.11, -1.11], "V2": [1.16, -1.16], "Fe": [1.86, -1.86]}, "list_of_orders": [{"order": "the ground state's order (spins opposed in all of the V1–V1 pairs at 2.51 Å, all of the Fe–V1 pairs at 2.52 Å and all of the V1–V2 pairs at 2.62 Å)", "energy_meV_per_magnetic_atom": -27}, {"order": "spins opposed in none of the V1–V1 pairs at 2.51 Å, all of the Fe–V1 pairs at 2.52 Å and 1/3 of the V1–V2 pairs at 2.62 Å (0.5 to 0.9 μB on V)", "energy_meV_per_magnetic_atom": -0.4}, {"order": "spins opposed in none of the V1–V1 pairs at 2.51 Å, all of the Fe–V1 pairs at 2.52 Å and none of the V1–V2 pairs at 2.62 Å (0.4 to 0.8 μB on V and 1.4 μB on Fe)", "energy_meV_per_magnetic_atom": 0}]}, "ground_state": {"method": "r²SCAN", "program": "dft", "energy_above_hull_meV_per_atom": 61}, "notes_on_the_results": {"notes": ["By their coarse meshes of k-points, the list's energies can be several meV off.", "Spins are opposed in all of the V1–V1 pairs at 2.51 Å and in all of the Fe–V1 pairs at 2.52 Å. The spins form alternating (101) layers, 1.5 Å apart.", "This is the lowest state found from 45 collinear starts. The list's distances and energies, per V or Fe atom, are from rougher runs with fewer k-points, on one structure close to the final one. With the two compared states relaxed and with the full k-points, this state lies 8.1 meV per V or Fe atom below the state that parallel spins led to. Some spins of a parallel start turned over by themselves, so there is no relaxed parallel state to compare with."]}}